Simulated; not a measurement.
{"formula": "La2NiIr3Ge4", "space_group": "P-4m2", "property": "electric field gradients and quadrupole couplings", "method": {"name": "r²SCAN", "program": "our DFT code", "known_error": "In our tests on 74 crystals, none a known magnet or with a U, 83 quadrupole couplings lay typically 10% from the measured ones, but small ones can be far off, and in four salts with nearly degenerate d orbitals Fe's Mössbauer splittings were mostly 1.6 to 3 times too large."}, "notes": ["The gradients are for atoms at rest. Vzz is the tensor's principal value of largest size. A coupling is the size of eQVzz/h, for the isotope's tabulated quadrupole moment Q (Stone, IAEA, INDC(NDS)-0833, 2021). A site's number counts its element's sites in the structure's order. The gradients are calculated with harder PAW data than usual, which can change the gradients at elements other than Ir by about a tenth.", "Spin–orbit coupling is left out, which can move the gradients at and beside Ir. In our tests it moved some heavy elements' by next to nothing, and Bi's in Bi₂Se₃ by over half.", "The gradients are those of the magnetic state, whose order, uneven filling of the orbitals or slight distortion can give a site a gradient or an asymmetry that the structure's symmetry forbids. Where it makes a site's atoms differ, the largest is given. An NQR line leaves out the hyperfine field of that order, which would split it."], "caution": "Some of these results are doubtful; see the notes after them.", "values": {"sites": {"La": {"Vzz_1e21_V_per_m2": 6.01, "asymmetry": 0.53, "isotope": "139La", "quadrupole_coupling_size_MHz": 29.9, "highest_NQR_line_MHz": 6.22}, "Ni": {"Vzz_1e21_V_per_m2": -4.36, "asymmetry": 0.0, "isotope": "61Ni", "quadrupole_coupling_size_MHz": 17.1, "highest_NQR_line_MHz": 8.55}, "Ge1": {"Vzz_1e21_V_per_m2": -5.7, "asymmetry": 0.0, "isotope": "73Ge", "quadrupole_coupling_size_MHz": 27.0, "highest_NQR_line_MHz": 4.5}, "Ge2": {"Vzz_1e21_V_per_m2": -5.94, "asymmetry": 0.0, "isotope": "73Ge", "quadrupole_coupling_size_MHz": 28.1, "highest_NQR_line_MHz": 4.69}, "Ge3": {"Vzz_1e21_V_per_m2": 4.05, "asymmetry": 0.52, "isotope": "73Ge", "quadrupole_coupling_size_MHz": 19.2, "highest_NQR_line_MHz": 3.12}}}, "structure": {"cell": {"a": 4.29, "c": 10.066}, "sites": [["La", "2g", 0, 0.5, 0.2534], ["Ni", "1a", 0, 0, 0], ["Ir", "1b", 0.5, 0.5, 0], ["Ir", "2g", 0, 0.5, 0.6277], ["Ge", "1c", 0.5, 0.5, 0.5], ["Ge", "1d", 0, 0, 0.5], ["Ge", "2g", 0, 0.5, 0.8737]], "relaxed_in": "r²SCAN", "starting_structure": "a calculated one from the Alexandria database"}, "ground_state": {"method": "r²SCAN", "program": "our DFT code", "energy_above_hull_meV_per_atom": 52, "magnetic_order": "antiferromagnetic", "kind_of_order_is_decided_in_this_method": false}, "notes_on_the_results": {"notes": ["At Ir1, a coarser mesh of k-points changes the gradient by 16%.", "At Ir2, a coarser mesh of k-points changes the gradient by 6%.", "By Löwdin's projections, Ir1's d orbitals hold 8.10 electrons, and dxy + dx²−y² − (dxz + dyz)/2 − dz² is −0.18, with z along the axis of Vzz; Ir2's d orbitals hold 8.10 electrons, and dxy + dx²−y² − (dxz + dyz)/2 − dz² is −0.06, with z along the axis of Vzz. These counts move charge from anions to cations, so they compare only between sites with like neighbours, and to about 0.03 electron. A positive imbalance makes Vzz more positive, but uneven p orbitals, which aren't counted, often outweigh it.", "The gradient at Ni, Ir1 and Ir2 is less sure than the known error says. In our repeats of gradients over 0.3 × 10²¹ V/m² that passed our other checks, our DFT code's and VASP's sizes differed by over a quarter at 17 of 48 sites of Ni and 12 of 44 of Ir, against 4% of all others.", "At La, Ni, Ge1, Ge2 and Ge3, a coarser mesh of k-points may change the gradient by up to a quarter, or by 0.04 × 10²¹ V/m² where it is small.", "Where the asymmetry is near 1, Vzz's sign and axis say little.", "The remaining notes are on the crystal's structure and ground state.", "The magnetic order is undecided, since the lowest states are too close to rank with confidence. DFT often gives a metal weak moments that the real one lacks, so this one's may not be real."]}, "run_times": {"this_property": ["Our DFT code, r²SCAN single point with electric field gradients, 2 runs (20 atoms, spin-polarised, 800 eV cutoff): 3.6 min (256 k-points) and 5.2 min (484 k-points) on 16 vCPUs (AMD EPYC).", "Our DFT code, r²SCAN single point (20 atoms, 256 k-points, spin-polarised): 71 s on 16 vCPUs (AMD EPYC).", "Together these used 2.7 vCPU-hours."]}}